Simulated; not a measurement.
{"formula": "WCoP", "space_group": "P-62m", "property": "plasma frequency and Fermi velocity", "method": {"name": "r²SCAN", "program": "The DFT code and BoltzTraP2 26.3.1", "known_error": "In our tests on 28 metals, its plasma frequencies missed the measured ones by 13% in the median and were mostly too high, most of all in the magnets Fe and FeSn, at 1.7 and 2.6 times the measured."}, "notes": ["BoltzTraP2 interpolated the bands from 171 irreducible k-points. The sums over the Fermi surface are at 300 K, without spin–orbit coupling. The plasma frequency is Drude's, unscreened. All electrons are taken to have one mean free path λ, which isn't calculated. Correlations that make electrons heavier are left out.", "The remaining notes are on the crystal's structure and ground state.", "r²SCAN puts the magnetic metals Cr, Fe and Co too low in energy beside many of their compounds, so one that has been made can seem unstable, most of all where that element is among its competing phases."], "structure": {"cell": {"a": 5.749, "c": 3.773}, "sites": [["W", "3f", 0.4094, 0, 0], ["Co", "3g", 0.7407, 0, 0.5], ["P", "1a", 0, 0, 0], ["P", "2d", "1/3", "2/3", 0.5]], "relaxed_in": "r²SCAN", "starting_structure": "a calculated one from the Open Quantum Materials Database"}, "values": {"plasma_frequency_eV": 2.35, "rms_fermi_velocity_1e5_m_per_s": 1.91, "resistivity_times_mean_free_path_1e-16_ohm_m2": 18.3, "lowest_plasma_frequency_eV": 2.29, "highest_plasma_frequency_eV": 2.38, "resistivity_times_mean_free_path_along_best_axis_1e-16_ohm_m2": 17.6, "resistivity_times_mean_free_path_along_worst_axis_1e-16_ohm_m2": 19.9}, "ground_state": {"method": "r²SCAN", "program": "dft", "energy_above_hull_meV_per_atom": 9, "magnetic_order": "none"}, "notes_on_the_results": {"notes": ["The plasma frequency is 2.38 eV in the ab plane and 2.29 along c, with a root mean square of 2.35. On their own k-mesh, these sums have 0.70 states per eV and atom at the Fermi level.", "The resistivity times λ is 17.6 × 10⁻¹⁶ Ω m² in the ab plane and 19.9 along c, with a harmonic mean of 18.3."]}, "run_times": {"this_property": ["r²SCAN single point with band energies, 2 runs (9 atoms, 539 k-points): 19 s (bands at 70 k-points) and 23 s (bands at 171 k-points) on 4 vCPUs (AMD EPYC).", "r²SCAN single point with band energies (9 atoms, 539 k-points, bands at 320 k-points): 16 s on 16 vCPUs (AMD EPYC).", "BoltzTraP2, band interpolation and Boltzmann transport, 2 runs (9 atoms, 4 bands): 5 s (70 irreducible k-points) and 5 s (171 irreducible k-points) on 4 vCPUs (AMD EPYC).", "Together these used 7.7 vCPU-minutes."]}}